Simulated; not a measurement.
{"film": "amorphous In–Ga–Zn oxide (In:Ga:Zn = 2:3:1)", "defect": "one added H", "method": "Plane-wave PAW DFT in VASP 6.6.1, with the potentials In_d, Ga_d_GW, Zn, O and H, at 450 eV, in a periodic amorphous cell of about 72 metal atoms, made self-consistent at the one k-point (¼, ¼, ¼). Each run begins with a rough one in PBEsol, which in a charged cell gives a BRMIX warning, as it starts from neutral atoms. Every run is a single point at a structure that r²SCAN relaxed in our DFT code, in a cell that a learned potential had quenched. A defect's structure is a minimum from a search about one site. It needn't be the lowest there, nor its charge the stable one. The cell has one defect for about 100 O, and a uniform background cancels any charge. Its O are matched to the perfect film's by the least movement, which also names any vacant site, and a distance from the defect is from the nearest of that site and its H. r²SCAN and LAK are meta-GGAs, and HSE06 is a screened hybrid. A shift is a core electron's binding energy, as XPS sees it, less its element's mean in the perfect cell. An initial-state shift has no hole, and is that of the depth of r²SCAN's 1s level, for the metals too. A shift with the hole comes from the cost in total energy of taking an electron from one atom's O 1s, In 3d, Ga 2p or Zn 2p shell and out of the cell, while the valence electrons relax, without spin, and the atoms and the other core electrons are held. That cost less the 1s level's depth is set against its mean over eight O, or two atoms of that metal, drawn at random from the perfect cell, and the difference is added to the initial-state shift. A defect's cell is aligned with the perfect one on the levels of the half of the atoms that lie furthest from the defect. The atoms described are any hydroxyl's O, the nearest metal to any H on metal and, where electrons are trapped, the nearby metal or pair of metals whose spheres gain most s electrons in r²SCAN. Beside an H, those must also match the metals that hold the electrons in our DFT code. If that leaves no O or no metal, the most changed one is added, which is that within 4 Å whose 1s level the defect moves most, up or down. In, Ga and Zn count as bonded to O within 2.65, 2.35 and 2.5 Å, and to H within 2.45, 2.2 and 2.25, and H to O within 1.3.", "film's_making": "The film is modelled by 8 cubic, periodic and stoichiometric cells of 174 atoms, with no surface and no hydrogen of their own. A learned potential cooled each from a melt, at 10 K/ps from 1,900 to 700 K, at no pressure. r²SCAN relaxed the cells to zero pressure, though a cube keeps a shear stress of about 1 GPa, and aged them: it put a vacancy (neutral, and +2) or a proton at each O, or a hydride beside each metal atom, relaxed, undid that and relaxed again, and kept any form that was over 0.04 eV lower with no O–O or metal–metal bond. A wider search can still find lower ones. A sputtered or ALD film isn't made so, and its structure may differ.", "known_errors": "An initial-state shift can have the wrong sign beside a defect: in our first 450 or so defects, r²SCAN's hole added 0.4 to 1.0 eV at a hydroxyl, and took 0.3 to 1.0 eV from a metal with trapped electrons, 0.2 ± 0.1 from a hydride's metal and 0.1 ± 0.2 from an O beside a vacancy. Beside a charged defect that was alone, with no free carriers, the shifts would be roughly 0.2 eV higher for each positive charge and lower for each negative one, which can be 100% of them, and that isn't added. The few drawn atoms leave the zero of the shifts with a hole unsure by about 0.04 eV, or 8% of a shift of 0.5 eV. In five defects' cells, a cutoff of 600 eV or four k-points moved r²SCAN's shifts by at most 0.01 eV, or 2% of their mean size. Between gases, such shifts were within about 5% of those of PySCF with all electrons, though each metal had only two or three gases. No larger cell was tried, and no second code has repeated a film.", "lab_check": "Against hydroxyls' measured O 1s shifts in eight crystalline hydroxides and oxyhydroxides, r²SCAN's were 14% (0.16 eV) off on average, mostly too small, which passes our bar of 25%. LAK's and HSE06's were 12% off. In amorphous InGaZnO₄, ZnGa₂O₄ and ZnAl₂O₄, seven separations of O 1s from a metal's line, less the same in that metal's own oxide, were 92% (0.23 eV) off in r²SCAN, which misses that bar, though the sources themselves scatter by 0.1 to 0.3 eV. The shifts of metal–metal bonds in GaSe and InSe had the right sign and were 33% too small, but are too few for a test. No shift at a vacancy or a hydride was checked.", "series": "XPS shifts: added H atoms in amorphous In–Ga–Zn oxide (In:Ga:Zn = 2:3:1)", "cell": {"name": "cell 1, site 167", "atoms_with_no_defect": "In24 Ga36 Zn12 O102", "side_Å": 13.03, "film's_density_g/cm³": 5.81}, "charge": "−1", "hydrogen_is": "H on metal", "atoms_within_4_Å_of_the_defect_or_described_below,_by_their_numbers_in_this_cell,_xyz_in_Å": "H 174: 0.00 0.00 0.00; Ga 50: -0.55 0.10 -1.43; Ga 56: -0.86 -0.58 1.62; O 145: -0.03 -2.10 1.13; O 159: 0.18 0.81 2.36; O 129: -2.18 0.67 1.09; O 122: 0.53 1.23 -2.28; O 114: 2.46 -1.29 -0.53; O 126: -0.49 -1.62 -2.32; O 93: -2.45 0.48 -1.54; Ga 55: -1.15 2.20 1.81; O 120: 0.43 3.14 1.33; Ga 46: 2.10 2.43 1.56; O 167: 3.19 0.94 1.68; In 22: -1.24 -3.55 0.10; Zn 70: 3.51 -0.90 1.12; Zn 65: 2.22 -3.15 -0.26; O 111: -1.76 -1.00 3.31; Zn 69: 1.14 -2.65 2.60; O 147: -2.78 -2.50 -1.07", "about_this_form": ["This form came from a search for H on metal, which usually isn't the lowest at this charge: in r²SCAN a hydroxyl beside a metal–metal bond is often lower.", "The film doesn't go back once this defect is undone, so its changes include a lasting rearrangement."], "atoms": [{"line": "O 1s of atom 111", "is": "the most changed O within 4 Å", "neighbours_(and_how_many_O_each_metal_has)": "Ga at 1.95 Å (4 O), In at 2.22 Å (5 O), In at 2.25 Å (6 O), In at 2.47 Å (5 O)", "from_the_defect_Å": 3.87, "in_the_perfect_film": "In at 2.05 Å (4 O), In at 2.15 Å (6 O), In at 2.21 Å (5 O)", "moved_from_there_Å": 0.26, "initial-state_shift_in_r²SCAN_eV": 0.02, "of_which_the_change_from_the_perfect_film_eV": 0.46, "shift_with_the_hole_eV": {"r²SCAN": -0.28, "LAK": -0.25, "HSE06": -0.27}}, {"line": "Ga 2p of atom 50", "is": "the nearest metal to an H on metal", "neighbours": "O at 1.78, 1.94 and 1.95 Å; H at 1.54 Å; nearest metal Ga at 3.08 Å", "from_the_defect_Å": 1.54, "in_the_perfect_film": "O at 1.78, 1.80, 1.90 and 1.92 Å; nearest metal Ga at 2.94 Å", "moved_from_there_Å": 0.3, "initial-state_shift_in_r²SCAN_eV": 0.04, "of_which_the_change_from_the_perfect_film_eV": -0.05, "shift_with_the_hole_eV": {"r²SCAN": -0.1, "LAK": -0.11, "HSE06": -0.12}}], "other_atoms_within_4_Å": {"columns": "the atom (and its neighbours), its distance from the defect in Å, its initial-state shift in r²SCAN, and the change in that from the perfect film, in eV", "rows": ["Ga 56 (4 O and 1 H, was 5 O) 1.92 0.05 0.01", "O 145 (InGaZn, was InGaZn2) 2.38 -0.06 -0.10", "O 159 (InGa2, was InGa3) 2.50 -0.03 0.23", "O 129 (InGa2, was Ga3) 2.52 0.07 -0.14", "O 122 (Ga2) 2.65 -0.85 -0.13", "O 114 (GaZn2, was Ga2Zn) 2.83 -0.46 -0.24", "O 126 (Ga3) 2.87 0.68 -0.18", "O 93 (Ga3) 2.94 0.30 -0.35", "Ga 55 (5 O) 3.07 0.10 0.18", "O 120 (Ga2Zn) 3.43 -0.01 0.40", "Ga 46 (4 O, was 5 O) 3.57 -0.10 0.08", "O 167 (InGa2Zn) 3.72 -0.36 -0.45", "In 22 (6 O, was 5 O) 3.76 0.10 -0.32", "Zn 70 (4 O) 3.79 -0.26 -0.65", "Zn 65 (4 O, was 5 O) 3.86 0.03 0.10", "Zn 69 (4 O) 3.88 0.30 0.13", "O 147 (In2Ga) 3.89 -0.28 -0.05"]}, "initial-state_shifts_in_r²SCAN_of_the_cell's_102_O": {"mean_change_from_the_perfect_film_of_the_11_within_4_Å_eV": -0.05, "greatest_eV": {"here": 1.21, "at_the_same_sites_in_the_perfect_film": 1.22}, "number_over_+0.8_eV": {"here": 1, "at_the_same_sites_in_the_perfect_film": 3}}, "rough_addition_to_the_shifts_beside_the_defect_if_it_were_alone,_with_no_background_or_free_carriers,_as_a_point_charge_in_the_film's_calculated_static_permittivity_eV": -0.2, "mean_seconds_for_one_hole_on_16_vCPUs,_with_the_last_two_starting_from_r²SCAN's_orbitals": {"the start in PBEsol": 290, "r²SCAN": 496, "LAK": 622, "HSE06": 3391}, "run_times": ["r²SCAN ground state, with core levels and field gradients, in VASP, 2 runs (174 to 175 atoms): 530 to 690 s each on 16 vCPUs (AMD EPYC).", "single points with a core hole in r²SCAN, then LAK, then HSE06, in VASP, 2 runs (175 atoms): 4,315 to 5,287 s each on 16 vCPUs (AMD EPYC).", "LAK ground state, with core levels and field gradients, in VASP (175 atoms): 1,309 s on 16 vCPUs (AMD EPYC).", "HSE06 ground state, with core levels and field gradients, in VASP (175 atoms): 4,672 s on 16 vCPUs (AMD EPYC)."]}